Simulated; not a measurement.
{"formula": "PtAu3", "space_group": "R-3m", "property": "electric field gradients and quadrupole couplings", "method": {"name": "r²SCAN", "program": "dft", "known_error": "In our tests on 74 crystals, 83 quadrupole couplings of various elements lay typically 10% from the measured ones, and within 25% four times in five, though small ones can be far off."}, "notes": ["Spin–orbit coupling is left out, which can move the gradients at and beside Pt and Au. In our tests it moved some heavy elements' by next to nothing, and Bi's in Bi₂Se₃ by over half."], "caution": "Some of these results are doubtful; see the notes after them.", "values": {"sites": null}, "structure": {"cell": {"a": 2.862, "c": 28.552}, "sites": [["Pt", "3a", 0, 0, 0], ["Au", "3b", 0, 0, 0.5], ["Au", "6c", 0, 0, 0.2515]], "relaxed_in": "r²SCAN", "starting_structure": "a calculated one from the Alexandria database"}, "ground_state": {"method": "r²SCAN", "program": "dft", "energy_above_hull_meV_per_atom": 10, "magnetic_order": "none"}, "notes_on_the_results": {"notes": ["The gradients are for atoms at rest. Vzz is the tensor's principal value of largest size, in 10²¹ V/m², and η its asymmetry. C_Q is the size of eQVzz/h, for ¹⁹⁷Au, which has spin 3/2 and Q = +547 mb (Stone, IAEA, INDC(NDS)-0833, 2021). A site's number counts its element's sites in the structure's order. None is given as a value, since a gradient at Au didn't settle.", "The gradient at Au1 didn't settle, since its Vzz of about +1.25 changes by 0.44 on a coarser mesh of k-points.", "At Au2, Vzz = −1.98 along c and η = 0, so ¹⁹⁷Au has C_Q = 26.2 MHz and its NQR line at 13.1 MHz. A coarser mesh of k-points changes it by 10%.", "By Löwdin's projections, Au2's d orbitals hold 9.75 electrons, and dxy + dx²−y² − (dxz + dyz)/2 − dz² is +0.01, with z along the axis of Vzz. These counts move charge from anions to cations, so they compare only between sites with like neighbours, and to about 0.03 electron. A positive imbalance makes Vzz more positive, but uneven p orbitals, which aren't counted, often outweigh it.", "Vzz at other sites: Pt −2.12.", "At another element's site that isn't called unsure, a coarser mesh of k-points may change the gradient by up to a quarter, or by 0.04 × 10²¹ V/m² where it is small."]}, "run_times": {"this_property": ["r²SCAN single point with electric field gradients (4 atoms, 16,000 k-points, 800 eV cutoff): 46 s on 16 vCPUs (AMD EPYC).", "r²SCAN single point with electric field gradients (4 atoms, 5,488 k-points, 800 eV cutoff): 53 s on 4 vCPUs (AMD EPYC).", "r²SCAN single point (4 atoms, 3,456 k-points): 22 s on 4 vCPUs (AMD EPYC).", "Together these used 17 vCPU-minutes."]}}